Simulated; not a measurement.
{"formula": "PtTe", "space_group": "R-3m", "property": "relaxed structure and ground state", "method": {"name": "r²SCAN", "program": "VASP 6.6.1", "in_general": "The crystal is relaxed with density functional theory in VASP, a plane-wave PAW code, using r²SCAN, a meta-GGA functional, with spin. DFT starts from a learned potential's guess (PET-MAD or PET-OMat) where that lies near the starting structure, and from the starting structure too where the guess goes far. A few collinear magnetic orders are tried wherever a moment survives, and the relaxation keeps the starting symmetry unless such an order lowers it. All this is at 0 K, for perfectly ordered crystals, without zero-point energy, spin–orbit coupling, a Hubbard U or long-range dispersion forces. VASP gives the energies, forces and stresses, and our own optimiser moves the atoms and the cell, with the stress corrected for the finite cutoff."}, "values": {"volume_Å3_per_atom": 23.65, "density_g_per_cm3": 11.33, "formation_energy_eV_per_atom": -0.388, "cohesive_energy_eV_per_atom": 4.35, "band_gap_eV": 0.0, "magnetic_order": "none"}, "structure": {"cell": {"a": 3.974, "c": 20.748}, "sites": [["Pt", "6c", 0, 0, 0.1307], ["Te", "6c", 0, 0, 0.4047]], "relaxed_in": "r²SCAN", "starting_structure": "a measured one from the Crystallography Open Database", "before_relaxation": {"space_group": "R-3m", "cell": {"a": 3.963, "c": 19.98}, "sites": [["Pt", "6c", 0, 0, 0.13], ["Te", "6c", 0, 0, 0.402]]}}, "measured": ["Measured at an unlisted temperature: a = 3.963 Å and c = 19.980 Å (Zeitschrift für Kristallographie 193, 217, 1990; COD 8104022). The relaxed volume is 4.4% larger. In the measured cell, the relaxed fractional coordinates put every atom within 0.06 Å of its measured place."], "notes_on_the_results": {"notes": ["Relaxed PtTe: space group R-3m, 4 atoms in the primitive cell, 23.65 Å³ per atom, 11.33 g/cm³", "Neighbours: Pt has 3 Te at 2.60 Å and 3 Pt at 2.74 Å. Te has 3 Pt at 2.60 Å.", "The strongest bonds, judged by their lengths, form layers, and the shortest contact between those is Te–Te at 3.75 Å.", "Formation energy: −0.388 eV per atom, from fcc Pt (space group Fm-3m) and trigonal Te (space group P3_121).", "Magnetism: no moments. No lower state came from starting with parallel spins.", "Band gap (r²SCAN): none, so it is a metal. The density of states at the Fermi level, averaged over about 0.1 eV, is 0.46 per eV per atom."]}, "run_times": {"this_calculation": ["VASP, r²SCAN single point, 3 runs (4 atoms, light settings): from 22 s (64 k-points, spin-polarised) to 41 s (256 k-points, spin-polarised) on 4 vCPUs (AMD EPYC), summing to 85 s.", "The learned potential PET-OMat, finite-difference Hessian to precondition DFT's relaxation, 2 runs (4 atoms): 11 to 16 s each on 4 vCPUs (AMD EPYC).", "VASP, r²SCAN relaxation (4 atoms, 242 k-points, 4 steps): 2.2 min on 4 vCPUs (AMD EPYC).", "VASP, r²SCAN relaxation (4 atoms, 1,323 k-points, 4 steps): 4.3 min on 16 vCPUs (AMD EPYC).", "VASP, r²SCAN single point with band energies (4 atoms, 500 k-points, bands at 150 k-points): 78 s on 4 vCPUs (AMD EPYC).", "Together these used 91 vCPU-minutes."]}}